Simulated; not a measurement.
{"formula": "Th7Ru3", "space_group": "P6_3mc", "property": "vacancy", "of": {"defect": "Th vacancy", "site": ["Th", "6c", 0.4595, 0.5405, 0.5134], "charge": 0}, "method": {"name": "r²SCAN supercell, relaxed in a fixed cell", "program": "dft", "known_error": "In 25 pure metals the vacancy's energy was 0.3 eV from the measured one on average and up to 1.1 eV off; no alloy or metallic compound was checked, and of magnetic compounds only two oxides, whose O vacancies were 0.3 and 0.9 eV too high."}, "notes": ["It is in a supercell of 60 atoms that repeats every 9.9 Å.", "In the compound the chemical potential of Th is at most its element's, and wherever it is lower, the vacancy costs less by as much.", "An element's sites are numbered in the order in which the structure lists them.", "The values leave out spin–orbit coupling."], "caution": "The crystal's structure or ground state is in some doubt; see the notes after the results.", "values": {"formation_energy_with_its_atom_put_in_its_element_eV": 2.3, "the_same_with_no_atom_moved_eV": 2.66, "element_as": "fcc Th (space group Fm-3m)", "change_of_net_moment_muB": 0.0}, "structure": {"cell": {"a": 9.904, "c": 6.376}, "sites": [["Th", "2b", "1/3", "2/3", 0], ["Th", "6c", 0.1253, 0.8747, 0.2179], ["Th", "6c", 0.4595, 0.5405, 0.5134], ["Ru", "6c", 0.1856, 0.8144, 0.7556]], "relaxed_in": "r²SCAN", "starting_structure": "a calculated one from the Materials Project"}, "ground_state": {"method": "r²SCAN", "program": "dft", "energy_above_hull_meV_per_atom": 0, "magnetic_order": "none"}, "notes_on_the_results": {"notes": ["Of the sites that DFT relaxed, the cheapest is Th3.", "Relaxing moves the nearest atoms: 2 Ru by 0.01 Å outwards.", "A learned potential (PET-OMat) gave DFT its first guesses, and found no other low minimum by pushing the atoms around this vacancy. From the undistorted crystal, DFT reached the same energy. Also relaxed: Th2, 0.75 eV higher (its largest move is Ru's 0.15 Å); Th1, 0.82 eV higher (its largest move is Ru's 0.17 Å). That comparison is only on the relaxation's coarser k-points.", "The remaining notes are on the crystal's structure and ground state.", "Learned potentials relaxed some other structures of this formula and put them higher, and DFT didn't calculate them, so one may still be lower."]}, "run_times": {"this_property": ["The learned potential PET-OMat, relaxations of a supercell with a vacancy (59 atoms, 3 defect positions): 47 s on 16 vCPUs (AMD EPYC).", "r²SCAN relaxation in a fixed cell, 5 runs (18 k-points): from 2.4 min (59 atoms, 6 steps) to 5.0 min (59 atoms, 7 steps) on 16 vCPUs (Intel Xeon), summing to 20 min.", "r²SCAN single point, 13 runs: from 45 s (20 atoms, 324 k-points) to 7.9 min (59 atoms, 18 k-points, spin-polarised) on 16 vCPUs, summing to 57 min.", "r²SCAN single point (20 atoms, 54 k-points): 68 s on 4 vCPUs (Intel Xeon).", "Together these used 21 vCPU-hours.", "Its runs, timed or not, include those on the perfect crystal, but not any shared ones behind its element's energy."]}}